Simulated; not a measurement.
{"formula": "CaV(CO3)2", "space_group": "R-3", "property": "band gap and magnetic moments under pressure", "method": {"name": "r²SCAN+U (U = 1 eV on V), from cells of slightly less and more volume with the shape and atoms relaxed, at 0 K", "program": "dft", "known_error": "In our tests of r²SCAN on nine mostly stiff crystals without moments, the gap's dE/d ln V was on average 1.0 eV from the measured one and its dE/dP 7 meV per GPa, though a soft crystal's error per GPa can be many times that, and those tests say nothing of a magnet's slopes."}, "notes": ["The remaining notes are on the crystal's structure and ground state.", "In our tests on oxides, the gap in r²SCAN with a U missed measured ones by 0.5 eV on average, and was about as often too wide as too narrow.", "r²SCAN+U can choose the wrong magnetic order, or give one to a crystal that really has none."], "caution": "The crystal's structure or ground state is in some doubt; see the notes after the results.", "structure": {"cell": {"a": 4.872, "c": 16.019}, "sites": [["Ca", "3a", 0, 0, 0], ["V", "3b", 0, 0, 0.5], ["C", "6c", 0, 0, 0.2438], ["O", "18f", 0.0224, 0.2744, 0.2447]], "relaxed_in": "r²SCAN+U (U = 1 eV on V)", "starting_structure": "a calculated one from the Open Quantum Materials Database"}, "values": {"gap_slope_with_pressure_meV_per_GPa": -32.9, "gap_slope_with_log_volume_eV": 3.13, "least_direct_gap_slope_with_log_volume_eV": 2.82, "log_moment_slope_with_log_volume": 0.01, "hydrostatic_bulk_modulus_GPa": 95.3}, "ground_state": {"method": "r²SCAN+U", "program": "dft", "energy_above_hull_meV_per_atom": 15, "band_gap_eV": 2.71, "magnetic_order": "ferromagnetic", "kind_of_order_is_decided_in_this_method": false}, "notes_on_the_results": {"notes": ["With 2% less and more volume (steps of 0.02 in ln V), and the shape and atoms relaxed, in the same magnetic order, the pressure changes by +1.99 and −1.82 GPa, which is a bulk modulus of 95.3 GPa. Each 1% of volume changes a by 0.17% and c by 0.66%.", "The r²SCAN+U gap changes by −64 meV when squeezed and by +61 meV when stretched, so dE/d ln V is 3.13 eV and dE/dP is −32.9 meV per GPa.", "The least direct gap changes by −58 meV when squeezed and by +55 meV when stretched, so its dE/d ln V is 2.82 eV and its dE/dP is −29.6 meV per GPa.", "The integral of the spin density's size, which is 0.31 μB per atom, changes by −0.02% when squeezed and by +0.02% when stretched, so d ln m/d ln V is 0.01. The net moment doesn't change.", "The remaining notes are on the crystal's structure and ground state.", "The magnetic order is undecided, since the lowest states are too close to rank with confidence.", "The gap depends on the order: in r²SCAN+U and on the same k-points, another state, with opposed spins and no net moment, has a gap that is 0.08 eV wider."]}, "run_times": {"this_property": ["r²SCAN+U relaxation in a fixed cell, 5 runs (10 atoms, 432 k-points, spin-polarised): from 10 s (2 steps) to 14 s (4 steps) on 16 vCPUs (AMD EPYC), summing to 57 s.", "r²SCAN+U single point with band energies, 3 runs (10 atoms, 432 k-points, bands at 52 k-points, spin-polarised): 8 to 10 s each on 16 vCPUs (AMD EPYC), summing to 26 s.", "Together these used 22 vCPU-minutes."]}}